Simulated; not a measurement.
{"formula": "Ti3SnO8", "space_group": "Immm", "property": "core-level binding energy in X-ray photoemission", "of": {"line": "Ti 2p3/2"}, "method": {"name": "HSE06 without the valence electrons' spin–orbit coupling, with a core electron taken out of one atom in a supercell of 48 atoms, and the valence electrons relaxed (ΔSCF)", "program": "dft", "known_error": "In our tests without moments, this calculation in HSE06 missed 25 measured lines of B to Ti by 0.45 eV on average, mostly on the low side."}, "notes": ["The hole leaves the supercell charged. The DFT code adds 0.43 eV for its periodic images, with the electrons' permittivity of 5.5 to 6.7 that it gives in r²SCAN.", "Counted from the valence band's top, an energy tells as much of that top as of the atom's charge, and a spectrum that is counted from the Fermi level would lie higher.", "The sites of Ti are numbered as the structure lists them, and a value without a site is the mean over its atoms.", "The energies are the calculation's own, with no measured line to set their scale. In the supercell, the DFT code's search for a lower state of the electrons was off. Satellites, vibrations and surfaces are left out.", "The remaining notes are on the crystal's structure and ground state.", "Another structure of this formula, one from Alexandria in space group P2, lies 14 meV per atom below the crystal.", "The gap in r²SCAN is typically 20 to 30% too narrow, by our tests."], "values": {"binding_energy_from_the_valence_band_top_eV": 455.87, "binding_energy_from_the_valence_band_top_by_site_eV": {"Ti1": 455.91, "Ti2": 455.84}, "counted_from": "the valence band's top"}, "structure": {"cell": {"a": 6.032, "b": 6.565, "c": 6.568}, "sites": [["Ti", "2a", 0, 0, 0], ["Ti", "4f", 0.2513, 0.5, 0], ["Sn", "2b", 0, 0.5, 0.5], ["O", "4i", 0, 0, 0.3072], ["O", "4j", 0.5, 0, 0.3105], ["O", "8n", 0.2384, 0.1997, 0]], "relaxed_in": "r²SCAN", "starting_structure": "an ordered model of a disordered alloy, made by putting other elements into a structure from the Materials Project or the Crystallography Open Database and relaxing it with the learned potential PET-OMat"}, "ground_state": {"method": "r²SCAN", "program": "dft", "energy_above_hull_meV_per_atom": 37, "magnetic_order": "none"}, "notes_on_the_results": {"notes": ["The same calculation in plain r²SCAN gives a mean of 458.61 eV. Part of that difference is the core's own, and alike in all of the element's crystals."]}, "run_times": {"this_property": ["HSE06 single point (12 atoms, 32 k-points): 8 s on 16 vCPUs (AMD EPYC).", "r²SCAN DFPT permittivity and Born charges with their ground state (12 atoms, 192 k-points, further k-points of its own for the field's response): 11 s on 16 vCPUs (AMD EPYC).", "pydefect, image-charge correction: 2 s on 4 vCPUs (AMD EPYC).", "HSE06 ΔSCF core-level binding energy from a ground state and a spin-polarised core-hole run, 2 runs (48 atoms, 2×2×2 k-mesh): 7.2 to 8.8 min each on 16 vCPUs (AMD EPYC).", "r²SCAN single point (12 atoms, 32 k-points): 6 s on 4 vCPUs (AMD EPYC).", "r²SCAN ΔSCF core-level binding energy from a ground state and a spin-polarised core-hole run, 2 runs (48 atoms, 2×2×2 k-mesh): 26 to 28 s each on 16 vCPUs (AMD EPYC).", "Together these used 4.6 vCPU-hours."]}}